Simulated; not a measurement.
{"formula": "MoS2", "space_group": "R3m", "property": "a dopant's or impurity's charge states, levels and formation energy", "of": {"defect": "B on Mo's site"}, "series": ["Guests on Mo's site in MoS2 (R3m)", "B on Mo's site in different crystals"], "results": {"r²SCAN+rVV10": {"method": {"name": "r²SCAN+rVV10 supercell at one k-point, searched from several starting structures in PBEsol, corrected for its size, and set against HSE06's band edges, with the energies of the states that are stable or nearly so from a larger supercell of 96 atoms at four k-points", "program": "VASP 6.6.1 for the supercells and the alignment of the band edges, and our DFT code for the host's permittivities, gap in HSE06 and competing phases, with our own scripts for the search, the relaxations and the size correction", "known_error": "As it's run here, 23 levels of single acceptors were 0.20 eV from measured ones on average, or 48% of their mean depth, and mostly too deep. It gave no value for 1 more, which may be the harder ones. The tests of the method as it's run here weren't blind: the calculation, and our rules for which values count, were refined after results on those cases had been seen, though nothing was fitted to them. With earlier builds and no larger supercell, a blind test missed our pass mark on 15 acceptors, whose depths were 0.20 eV from measured ones on average (75% of the mean depth), and mostly too large. Formation energies were checked only for 8 interstitial 3d metals in Si, and were 0.43 eV (16%) from measured ones on average, and mostly too low.", "formation_energies": "They are VASP's, all lowered by 0.01 eV, which is our DFT code's difference from it on single points at a charge of −1, each with its own elements. That is because VASP's PAW files here are lighter."}, "values": {"host_band_gap_in_HSE06_eV": 1.43, "stable_charges": [0, -1, -2, -3], "transition_levels": [{"charges": "0/-1", "above_valence_band_eV": 0.34, "below_conduction_band_eV": 1.09}, {"charges": "-1/-2", "above_valence_band_eV": 0.92, "below_conduction_band_eV": 0.51}, {"charges": "-2/-3", "above_valence_band_eV": 1.38, "below_conduction_band_eV": 0.04}], "formation_energy_with_fermi_level_at_valence_band_top_eV": {"+1": 3.92, "0": 3.7, "-1": 4.04, "-2": 4.96, "-3": 6.34}, "formation_energy_with_fermi_level_in_mid_gap_eV": 3.32, "growth_for_these_energies": {"favours_the_defect": "most", "chemical_potentials_from_elements_at_0_K_eV": {"B": -0.75, "Mo": -2.38}, "in_equilibrium_with": ["solid BS₂"]}, "unpaired_electrons": {"0": 1, "-1": null, "-2": 1, "-3": 0}, "capture_of_a_carrier": {"check_of_the_relaxation_energy": {"method": "r²SCAN+rVV10 in VASP, on its own structures, corrected for each cell's size", "in_the_first_supercell_at_one_k_point_eV": 0.04, "in_96_atoms_with_four_k_points_eV": 0.05}, "charge_before": 0, "captures": "electron", "zero_phonon_line_eV": 1.09, "relaxation_energy_eV": 0.04, "mean_phonon_energy_meV": null, "huang_rhys_factor": null, "classical_barrier_to_nonradiative_capture_eV": null, "emission_peak_if_radiative_eV": 1.05, "emission_width_at_300_K_eV": 0.11}}, "bader_charges": {"method": "Bader's partition of r²SCAN+rVV10's density in our DFT code, on VASP's structures and spins, in units of e. They are usually much smaller than formal charges.", "by_the_cell's_charge": {"0": {"guest": 1.58, "atom_that_it_replaces": 1.33, "nearest_neighbours": [{"element": "S", "count": 4, "mean_charge": -0.81, "in_the_perfect_crystal": -0.66}]}, "−1": {"guest": 1.59, "atom_that_it_replaces": 1.33, "nearest_neighbours": [{"element": "S", "count": 4, "mean_charge": -0.83, "in_the_perfect_crystal": -0.66}]}, "−2": {"guest": 1.57, "atom_that_it_replaces": 1.33, "nearest_neighbours": [{"element": "S", "count": 4, "mean_charge": -0.85, "in_the_perfect_crystal": -0.66}]}, "−3": {"guest": 1.55, "atom_that_it_replaces": 1.33, "nearest_neighbours": [{"element": "S", "count": 4, "mean_charge": -0.86, "in_the_perfect_crystal": -0.66}]}}}, "second_code": {"method": "Our DFT code repeated the stable states in r²SCAN+rVV10 as single points on VASP's structures and spins, with its own PAW files and its own energies of the elements. It then searched each for a lower electronic state, with the spin free and the atoms held. The structures, the band edges, any change in a larger supercell and any hydrogen-like estimate are taken from the first calculation, so those aren't checked.", "levels_above_valence_band": {"(0/−1)": {"VASP_eV": 0.34, "dft_eV": 0.33, "difference_as_percent_of_the_gap": -0.8}, "(−1/−2)": {"VASP_eV": 0.92, "dft_eV": 0.9, "difference_as_percent_of_the_gap": -1.4}, "(−2/−3)": {"VASP_eV": 1.38, "dft_eV": 1.35, "difference_as_percent_of_the_gap": -2.4}}, "formation_energy_from_the_elements_in_mid_gap": {"VASP_eV": 4.96, "dft_eV": 4.96, "difference_as_percent": -0.1}, "search_by_charge": {"0": "It found no state more than 0.05 eV lower.", "−1": "It found no state more than 0.05 eV lower.", "−2": "It found no state more than 0.05 eV lower.", "−3": "It found no state more than 0.05 eV lower."}}, "g0w0": {"method": "Our DFT code ran G₀W₀ from r²SCAN, without spin–orbit coupling, on the host's own cell, with a k-mesh of 9×9×4, and on the defect's closed shells, with the supercell's 48 sites and one k-point. A closed shell's quasiparticle gives the level with the atoms held, and our own code corrects that for the cell's size, taking its charge as a point. It also adds the change that treating the layers as dielectric slabs makes to r²SCAN+rVV10's level in that cell. VASP's energy of the relaxation that follows is added where an electron leaves, and subtracted where one arrives. A level that takes several electrons at once is the mean of its steps. These levels weren't converged in the cell's size or checked against measurements, and a d or f level can depend strongly on the functional from which G₀W₀ starts.", "host's_gap_eV": 1.37, "levels": {"(0/−1)": {"r²SCAN+rVV10's_level_as_percent_of_HSE06's_gap": 24, "doubt": "Our DFT code warned of this quasiparticle, or it mixes several of r²SCAN's orbitals.", "G₀W₀'s_level_above_its_valence_band_eV": 0.29, "as_percent_of_its_gap": 21, "steps": [{"from_charge": -1, "to_charge": 0, "G₀W₀'s_level_with_the_atoms_held_eV": 0.23, "r²SCAN+rVV10's_relaxation_energy_eV": 0.05, "change_in_a_larger_supercell_eV": 0.01}]}, "(−1/−2)": {"r²SCAN+rVV10's_level_as_percent_of_HSE06's_gap": 64, "G₀W₀'s_level_above_its_valence_band_eV": 0.92, "as_percent_of_its_gap": 67, "steps": [{"from_charge": -1, "to_charge": -2, "G₀W₀'s_level_with_the_atoms_held_eV": 0.96, "r²SCAN+rVV10's_relaxation_energy_eV": 0.06, "change_in_a_larger_supercell_eV": 0.03}]}, "(−2/−3)": {"r²SCAN+rVV10's_level_as_percent_of_HSE06's_gap": 97, "G₀W₀'s_level_above_its_valence_band_eV": 1.43, "as_percent_of_its_gap": 104, "steps": [{"from_charge": -3, "to_charge": -2, "G₀W₀'s_level_with_the_atoms_held_eV": 1.34, "r²SCAN+rVV10's_relaxation_energy_eV": 0.07, "change_in_a_larger_supercell_eV": 0.02}]}}}}, "HSE06": {"method": {"name": "HSE06 supercell at one k-point, with the atoms relaxed from where r²SCAN+rVV10 left them after a search in PBEsol, and corrected for its size, with r²SCAN+rVV10's changes of energy in a larger supercell of 96 atoms at four k-points", "program": "Our DFT code, after the semilocal runs in VASP 6.6.1, with our own scripts for the search, the relaxations and the size correction", "known_error": "As it's run here, 22 levels of single acceptors were 0.12 eV from measured ones on average, or 29% of their mean depth. It gave no value for 2 more, which may be the harder ones. The tests of the method as it's run here weren't blind: the calculation, and our rules for which values count, were refined after results on those cases had been seen, though nothing was fitted to them."}, "values": {"host_band_gap_eV": 1.3, "stable_charges": [0, -1, -2, -3], "transition_levels": [{"charges": "0/-1", "above_valence_band_eV": 0.16, "below_conduction_band_eV": 1.13}, {"charges": "-1/-2", "above_valence_band_eV": 0.73, "below_conduction_band_eV": 0.57}, {"charges": "-2/-3", "above_valence_band_eV": 1.22, "below_conduction_band_eV": 0.08}], "capture_of_a_carrier": {"check_of_the_relaxation_energy": {"method": "r²SCAN+rVV10 in VASP, on its own structures, corrected for each cell's size", "in_the_first_supercell_at_one_k_point_eV": 0.04, "in_96_atoms_with_four_k_points_eV": 0.05}, "charge_before": 0, "captures": "electron", "zero_phonon_line_eV": 1.13, "relaxation_energy_eV": 0.09, "mean_phonon_energy_meV": 29, "huang_rhys_factor": 3.0, "classical_barrier_to_nonradiative_capture_eV": 3.1, "emission_peak_if_radiative_eV": 1.04, "emission_width_at_300_K_eV": 0.17}}}, "DD-RSH-CAM": {"method": {"name": "DD-RSH-CAM supercell at one k-point, with the atoms relaxed from where r²SCAN+rVV10 left them after a search in PBEsol, and corrected for its size, with r²SCAN+rVV10's changes of energy in a larger supercell of 96 atoms at four k-points", "program": "Our DFT code, after the semilocal runs in VASP 6.6.1, with our own scripts for the search, the relaxations and the size correction", "known_error": "As it's run here, 20 levels of single acceptors were 0.53 eV from measured ones on average, or 122% of their mean depth, and mostly too deep. We count that as a miss. It gave no value for 4 more, which may be the harder ones. The tests of the method as it's run here weren't blind: the calculation, and our rules for which values count, were refined after results on those cases had been seen, though nothing was fitted to them."}, "values": {"host_band_gap_eV": 1.32, "stable_charges": [0, -1, -2, -3], "transition_levels": [{"charges": "0/-1", "above_valence_band_eV": 0.22, "below_conduction_band_eV": 1.11}, {"charges": "-1/-2", "above_valence_band_eV": 0.74, "below_conduction_band_eV": 0.59}, {"charges": "-2/-3", "above_valence_band_eV": 1.23, "below_conduction_band_eV": 0.09}], "capture_of_a_carrier": {"check_of_the_relaxation_energy": {"method": "r²SCAN+rVV10 in VASP, on its own structures, corrected for each cell's size", "in_the_first_supercell_at_one_k_point_eV": 0.04, "in_96_atoms_with_four_k_points_eV": 0.05}, "charge_before": 0, "captures": "electron", "zero_phonon_line_eV": 1.11, "relaxation_energy_eV": 0.08, "mean_phonon_energy_meV": null, "huang_rhys_factor": null, "classical_barrier_to_nonradiative_capture_eV": null, "emission_peak_if_radiative_eV": 1.03, "emission_width_at_300_K_eV": 0.15}}}}, "agreement": "The functionals r²SCAN+rVV10, HSE06 and DD-RSH-CAM agree that this defect can turn negative (an acceptor level), and that it is stable at a charge of 0, −1, −2 and −3. A level counts here however deep it is, and needn't dope the crystal. Of the levels that can be compared, (0/−1) differs most: r²SCAN+rVV10, HSE06 and DD-RSH-CAM put it 24%, 12% and 17% of the way up their gaps, and differ by 12% of the gap. These results aren't independent: the hybrids start from r²SCAN+rVV10's structures and spins, or from each other's, and try no other charge, and r²SCAN+rVV10 takes HSE06's band edges.", "formation_energy_from_the_elements_in_mid_gap": {"about": "The guest comes from its element at 0 K, and any atom that it replaces returns to its own, so no compound limits their chemical potentials. The Fermi level is in the middle of HSE06's gap, and each method has its own lowest charge there. The elements have r²SCAN's structures and magnetic orders in each method, but for weak moments and moves worth under 0.05 eV, and any change that r²SCAN found in a larger supercell is added in each. Unless it's noted otherwise, the r²SCAN and rev-vdW-DF2 values are VASP's, shifted by our DFT code's difference from it on single points in r²SCAN. The HSE06 value comes from the same code and supercells as its levels, with no dispersion forces. The rev-vdW-DF2 value comes from single points in VASP on r²SCAN's structures and spins, at each charge within 0.5 eV of the lowest in r²SCAN. HSE06's and rev-vdW-DF2's formation energies haven't been checked against measurements. HSE06's value rests on elemental Mo, and a hybrid is poorly suited to a metal with partly filled d bands.", "r²SCAN+rVV10": {"program": "VASP, shifted towards our DFT code", "charge": -1, "energy_eV": 4.96}, "HSE06": {"program": "our DFT code", "charge": -1, "energy_eV": 5.11, "by_charge_with_fermi_level_at_valence_band_top_eV": {"0": 5.59, "−1": 5.76, "−2": 6.49, "−3": 7.7}}, "rev-vdW-DF2": {"program": "VASP, shifted towards our DFT code", "charge": -1, "energy_eV": 4.69}, "agreement": {"on_the_sign": "they agree", "spread_eV": 0.42, "spread_as_percent_of_the_mean_size": 9}}, "explaining_quantities": {"about": "These are for the first supercell, and the charges that came out stable, except those whose energy is only an estimate. Each functional relaxes from the last one's structure, and stops once it's predicted to gain under 8 meV more (16 in r²SCAN, after its first step), so distances may be a few hundredths of an Å off its own minimum, or still the last one's. One k-point can split bonds that should be equal, by as much as 6% for a soft centre in a narrow gap, and so a splitting of that size doesn't show a real distortion. A guest's move off its site may be false too. Orbitals are Kohn–Sham ones at the supercell's one k-point, which misses the band edges, and count from that functional's own valence-band top with no correction for the cell's charge, so they aren't transition levels. The nearest atoms needn't all be bonded.", "host_band_edges_on_r²SCAN+rVV10's_structure_with_the_mean_potentials_aligned": {"r²SCAN+rVV10": {"valence_band_top_eV": 0.0, "conduction_band_bottom_eV": 1.03}, "HSE06": {"valence_band_top_eV": -0.29, "conduction_band_bottom_eV": 1.14}}, "host_static_permittivity_in_r²SCAN_principal_values": [5.9, 14.9, 14.9], "r²SCAN+rVV10": {"moments_and_shares": "within VASP's atomic spheres", "nearest_atoms_of_the_replaced_atom_Å": {"S": [2.4, 2.4, 2.4, 2.4, 2.4, 2.4]}, "by_charge": {"0": {"no_atom_moved_in_this_functional": true, "nearest_atoms_Å": {"S": [1.92, 1.92, 1.93, 1.94], "Mo": [3.1, 3.1]}, "guest_off_its_site_Å": 0.97, "largest_move_of_a_host_atom_Å": 1.1, "the_cell's_moment_μB": 1, "moment_on_the_guest_μB": 0.0, "highest_filled_orbital": {"eV": -0.41, "percent_on_the_guest": 0}, "lowest_empty_orbital": {"eV": -0.02, "percent_on_the_guest": 0}}, "-1": {"is_settled": false, "no_atom_moved_in_this_functional": true, "nearest_atoms_Å": {"S": [1.91, 1.93, 1.93, 1.94], "Mo": [3.08, 3.08]}, "guest_off_its_site_Å": 0.94, "largest_move_of_a_host_atom_Å": 1.07, "the_cell's_moment_μB": 0, "highest_filled_orbital": {"eV": -0.21, "percent_on_the_guest": 0}, "lowest_empty_orbital": {"eV": 0.24, "percent_on_the_guest": 0}}, "-2": {"no_atom_moved_in_this_functional": true, "nearest_atoms_Å": {"S": [1.9, 1.94, 1.94, 1.95], "Mo": [3.03, 3.04]}, "guest_off_its_site_Å": 0.88, "largest_move_of_a_host_atom_Å": 0.96, "the_cell's_moment_μB": 1, "moment_on_the_guest_μB": 0.01, "highest_filled_orbital": {"eV": 0.07, "percent_on_the_guest": 0}, "lowest_empty_orbital": {"eV": 0.42, "percent_on_the_guest": 1}}, "-3": {"no_atom_moved_in_this_functional": true, "nearest_atoms_Å": {"S": [1.9, 1.94, 1.94, 1.95], "Mo": [3.01, 3.02]}, "guest_off_its_site_Å": 0.84, "largest_move_of_a_host_atom_Å": 0.87, "the_cell's_moment_μB": 0, "highest_filled_orbital": {"eV": 0.25, "percent_on_the_guest": 1}, "lowest_empty_orbital": {"eV": 1.18, "percent_on_the_guest": 0}}}}, "HSE06": {"moments_and_shares": "Hirshfeld's and Voronoi's, in our DFT code", "nearest_atoms_of_the_replaced_atom_Å": {"S": [2.39, 2.39, 2.39, 2.39, 2.39, 2.39]}, "by_charge": {"0": {"nearest_atoms_Å": {"S": [1.9, 1.91, 1.93, 1.94], "Mo": [3.1, 3.1]}, "guest_off_its_site_Å": 0.97, "largest_move_of_a_host_atom_Å": 1.09, "the_cell's_moment_μB": 1, "moment_on_the_guest_μB": 0.01, "highest_filled_orbital": {"eV": -0.5, "percent_on_the_guest": 2}, "lowest_empty_orbital": {"eV": 0.36, "percent_on_the_guest": 1}}, "-1": {"nearest_atoms_Å": {"S": [1.9, 1.91, 1.93, 1.94], "Mo": [3.08, 3.08]}, "guest_off_its_site_Å": 0.93, "largest_move_of_a_host_atom_Å": 1.07, "the_cell's_moment_μB": 0, "highest_filled_orbital": {"eV": -0.33, "percent_on_the_guest": 1}, "lowest_empty_orbital": {"eV": 0.57, "percent_on_the_guest": 1}}, "-2": {"nearest_atoms_Å": {"S": [1.89, 1.93, 1.93, 1.94], "Mo": [3.03, 3.04]}, "guest_off_its_site_Å": 0.87, "largest_move_of_a_host_atom_Å": 0.95, "the_cell's_moment_μB": 1, "moment_on_the_guest_μB": 0.01, "highest_filled_orbital": {"eV": -0.04, "percent_on_the_guest": 1}, "lowest_empty_orbital": {"eV": 0.78, "percent_on_the_guest": 1}}, "-3": {"nearest_atoms_Å": {"S": [1.89, 1.93, 1.94, 1.94], "Mo": [3.01, 3.02]}, "guest_off_its_site_Å": 0.83, "largest_move_of_a_host_atom_Å": 0.86, "the_cell's_moment_μB": 0, "highest_filled_orbital": {"eV": 0.17, "percent_on_the_guest": 1}, "lowest_empty_orbital": {"eV": 1.59, "percent_on_the_guest": 0}}}}, "DD-RSH-CAM": {"moments_and_shares": "Hirshfeld's and Voronoi's, in our DFT code", "nearest_atoms_of_the_replaced_atom_Å": {"S": [2.39, 2.39, 2.39, 2.39, 2.39, 2.39]}, "by_charge": {"0": {"nearest_atoms_Å": {"S": [1.9, 1.91, 1.93, 1.94], "Mo": [3.1, 3.1]}, "guest_off_its_site_Å": 0.97, "largest_move_of_a_host_atom_Å": 1.1, "the_cell's_moment_μB": 1, "moment_on_the_guest_μB": 0.01, "highest_filled_orbital": {"eV": -0.5, "percent_on_the_guest": 2}, "lowest_empty_orbital": {"eV": 0.41, "percent_on_the_guest": 1}}, "-1": {"nearest_atoms_Å": {"S": [1.9, 1.91, 1.93, 1.94], "Mo": [3.08, 3.08]}, "guest_off_its_site_Å": 0.93, "largest_move_of_a_host_atom_Å": 1.07, "the_cell's_moment_μB": 0, "highest_filled_orbital": {"eV": -0.3, "percent_on_the_guest": 1}, "lowest_empty_orbital": {"eV": 0.59, "percent_on_the_guest": 1}}, "-2": {"no_atom_moved_in_this_functional": true, "nearest_atoms_Å": {"S": [1.89, 1.92, 1.93, 1.94], "Mo": [3.03, 3.04]}, "guest_off_its_site_Å": 0.88, "largest_move_of_a_host_atom_Å": 0.96, "the_cell's_moment_μB": 1, "moment_on_the_guest_μB": 0.01, "highest_filled_orbital": {"eV": -0.04, "percent_on_the_guest": 1}, "lowest_empty_orbital": {"eV": 0.8, "percent_on_the_guest": 1}}, "-3": {"nearest_atoms_Å": {"S": [1.89, 1.93, 1.94, 1.94], "Mo": [3.01, 3.02]}, "guest_off_its_site_Å": 0.83, "largest_move_of_a_host_atom_Å": 0.86, "the_cell's_moment_μB": 0, "highest_filled_orbital": {"eV": 0.17, "percent_on_the_guest": 1}, "lowest_empty_orbital": {"eV": 1.59, "percent_on_the_guest": 0}}}}}, "structure": {"host": {"relaxed_in": "r²SCAN+rVV10", "relaxed_by": "our DFT code", "cell": {"a": 3.175, "c": 18.585}, "sites": [["Mo", "3a", 0, 0, 0], ["S", "3a", 0, 0, 0.2497], ["S", "3a", 0, 0, 0.417]], "starting_structure": "a measured one from the Crystallography Open Database"}, "defect_in_r²SCAN+rVV10": {"supercell_vectors_Å": [[6.351, -3.667, -6.195], [0.0, 7.333, -6.195], [6.351, 3.667, 6.195]], "the_16_nearest_atoms_from_the_guest_by_charge_Å": {"0": [["S", 1.47, -0.85, 0.89], ["S", 0.72, -0.42, -1.73], ["S", -1.67, -0.81, 0.53], ["S", -0.14, 1.86, 0.53], ["Mo", 2.98, 0.15, -0.84], ["Mo", 1.36, -2.66, -0.83], ["S", -1.83, -0.9, -2.54], ["S", -0.13, 2.06, -2.53], ["Mo", -1.79, -2.71, -0.96], ["Mo", 1.44, 2.91, -0.96], ["Mo", -3.35, 0.06, -1.06], ["Mo", -1.73, 2.88, -1.05], ["S", 3.01, 1.99, 0.64], ["S", -0.22, -3.61, 0.64], ["S", -0.23, 0.14, 3.72], ["S", -3.29, 1.9, 0.49]], "-1, not settled": [["S", 1.46, -0.84, 0.91], ["S", 0.74, -0.43, -1.73], ["S", -1.66, -0.82, 0.54], ["S", -0.13, 1.86, 0.54], ["Mo", 2.97, 0.17, -0.8], ["Mo", 1.33, -2.66, -0.8], ["S", -0.11, 2.05, -2.5], ["S", -1.82, -0.92, -2.52], ["Mo", 1.47, 2.91, -0.92], ["Mo", -1.78, -2.74, -0.92], ["Mo", -3.35, 0.03, -1.04], ["Mo", -1.71, 2.89, -1.02], ["S", 3.02, 2.0, 0.68], ["S", -0.22, -3.63, 0.68], ["S", -0.23, 0.13, 3.74], ["S", -3.27, 1.89, 0.51]], "-2": [["S", 1.41, -0.82, 0.97], ["S", 0.76, -0.45, -1.73], ["S", -1.69, -0.77, 0.57], ["S", -0.18, 1.85, 0.57], ["Mo", 2.94, 0.17, -0.73], ["Mo", 1.32, -2.64, -0.73], ["S", -1.9, -0.88, -2.46], ["S", -0.18, 2.09, -2.45], ["Mo", 1.41, 2.94, -0.87], ["Mo", -1.83, -2.7, -0.87], ["Mo", -3.42, 0.09, -0.94], ["Mo", -1.79, 2.92, -0.94], ["S", 2.96, 2.02, 0.74], ["S", -0.28, -3.58, 0.74], ["S", -0.27, 0.16, 3.82], ["S", -3.34, 1.93, 0.61]], "-3": [["S", 1.4, -0.81, 1.01], ["S", -1.69, -0.73, 0.59], ["S", -0.22, 1.84, 0.6], ["S", 0.79, -0.46, -1.72], ["Mo", 2.93, 0.17, -0.68], ["Mo", 1.33, -2.63, -0.67], ["S", -1.93, -0.86, -2.42], ["S", -0.22, 2.1, -2.42], ["Mo", 1.38, 2.95, -0.82], ["Mo", -1.87, -2.67, -0.83], ["Mo", -1.84, 2.92, -0.87], ["Mo", -3.45, 0.14, -0.87], ["S", -0.31, -3.54, 0.79], ["S", 2.92, 2.03, 0.78], ["S", -0.29, 0.17, 3.88], ["S", -3.4, 1.96, 0.7]]}}}, "notes": {"on all the methods": ["Charges from +1 to −3 were calculated, in a supercell of 48 atoms whose images lie 9.6 Å apart. There, at one mean-value k-point, away from Γ, VASP relaxed 78 defect structures with PBEsol, and then, with r²SCAN+rVV10, the best at each charge that the defect held. A relaxation stops, often at its first step in the second functional, once it is predicted to gain under 4 meV more in the first or 8 meV in the second (16 after its first step), and that gain is counted. One that runs out of steps may have up to 50 meV left. The size correction (after Kumagai and Oba) uses a static permittivity of 5.9 to 14.9 by axis. That correction takes the crystal as uniform, and served for the search's comparisons of sites, structures and spins in PBEsol and r²SCAN+rVV10, and for relaxation energies. For the formation energies and levels it was then replaced, in each functional and supercell, by a like correction for a Gaussian charge in a stack of dielectric slabs, one for each layer, with 0.7 Å of vacuum between them and the same overall permittivities. That includes a dipole across the nearest gap between layers, whose size was matched to the far atoms' potentials. None of the tests against measurements used the slabs. Of the structures in PBEsol, 52 began from random distortions, at charges of +1, 0, −1, −2 and −3. Where PBEsol left other forms near the best there, the lowest few were relaxed in r²SCAN+rVV10 too. That stage found no clearly lower state that is counted. Since the first supercell's size can decide between close structures, four more of them, at charges of −2 and −3, were relaxed in r²SCAN+rVV10 in a larger one too. No clearly lower state came of that.", "Only the nearest neighbours are listed, so longer bonds may be left out.", "Every value leaves out spin–orbit coupling, which in r²SCAN+rVV10 narrows the host's gap by 0.03 eV (3%).", "The host was relaxed with its symmetry kept. On a coarser k-mesh that both codes took, VASP's gap with the supercell's PAW files differs from our DFT code's in HSE06 by +0.014 eV (+1.0%), and in DD-RSH-CAM by +0.005 eV (+0.4%).", "DD-RSH-CAM's share of exact exchange comes from the electronic permittivity in r²SCAN, and wasn't made self-consistent. Fitted to the screening in the random-phase approximation on r²SCAN's bands, its inverse range is 1.39 Å⁻¹.", "The search can still miss a lower structure. In 91 settled defects of a random sample, twelve further random starting structures at each charge that they held lowered the least energy at some Fermi level by over 0.1 eV in 11, in r²SCAN's first supercell. The median of those falls was 0.4 eV (17% of the gap), and the largest 1.9 eV. Counting unstable charges too, 27 of 424 states fell by over 0.1 eV. This record's values include no such further random structures.", "To scale any error here, 0.1 eV is 7% of this crystal's gap in HSE06. The tests and other runs of ours that the methods' notes cite mostly used earlier builds of the programs."], "on r²SCAN+rVV10": ["Aligned by the mean electrostatic potential, HSE06's valence-band top lies 0.29 eV below r²SCAN+rVV10's, and its conduction-band bottom 0.11 eV above r²SCAN+rVV10's, whose gap is 1.03 eV with the supercell's settings. Unless it is said below, a deep level stays put while those edges move, so its depth changes by that edge's shift.", "With r²SCAN+rVV10, VASP also relaxed the states that are stable or nearly so in a larger supercell, of 96 atoms whose images lie 12.7 Å apart, and corrected them likewise. That changed their energies by +0.11 eV at 0, +0.11 eV at −1, +0.14 eV at −2 and +0.16 eV at −3. In that cell they and the perfect crystal were last relaxed with four k-points in place of one, which by itself changed their energies by up to 0.12 eV. One more state was run in that cell, but at a charge of +1, a filled level lies too near an empty one there to be sure that it holds its electrons, so its energy is less sure. The results include those changes, while the structures and the relaxation that follows a capture are the first cell's. Any other charge takes the change of the nearest one that was repeated. Counting from the valence-band top, the first cell alone gave (0/−1) at 0.33 eV; (−1/−2) at 0.89 eV; (−2/−3) at 1.37 eV. A still larger cell might move the formation energy by up to as much again, either way.", "No positive state was found to be stable in the gap (though the crossing (+1/0) lies only 0.22 eV inside the valence band).", "At a charge of −1, it has 4 S at 1.91 to 1.94 Å, where Mo had 6 S at 2.40 Å (of which 2 S are now 3.24 Å away), and lies 0.9 Å off the site, and one S atom has moved 1.1 Å towards the defect's site. At a charge of 0, with one unpaired electron and 56% of the atoms' spin on two Mo, it has 4 S at 1.92 to 1.94 Å, where Mo had 6 S at 2.40 Å (of which 2 S are now 3.26 Å away), and lies 1.0 Å off the site, and one S atom has moved 1.1 Å towards the defect's site. At a charge of −2, with one unpaired electron and 58% of the atoms' spin on three Mo, it has 4 S at 1.90 to 1.95 Å, where Mo had 6 S at 2.40 Å (of which 2 S are now 3.23 Å away), and lies 0.9 Å off the site, and one S atom has moved 1.0 Å towards the defect's site. At a charge of −3, it has 4 S at 1.90 to 1.95 Å, where Mo had 6 S at 2.40 Å (of which 2 S are now 3.21 Å away), and lies 0.8 Å off the site, and one S atom has moved 0.9 Å towards the defect's site.", "At a charge of +1 it or the atoms near it can rearrange, but the best such structure that was found misses being stable by 0.22 eV where it comes nearest: it has 4 S at 1.91 to 1.94 Å, where Mo had 6 S at 2.40 Å (of which 2 S are now 3.27 to 3.30 Å away), and lies 1.0 Å off the site, and one S atom has moved 1.1 Å towards the defect's site.", "At a charge of 0 the defect can capture an electron from the conduction-band bottom, which frees 1.09 eV. The atoms then move, by 0.8 amu^½ Å in mass-weighted distance, and give 0.04 eV to phonons, so the emission peaks at 1.05 eV. They relax too little within the cell for the phonons' energy to be told from noise, but by a classical estimate the band is 0.11 eV wide at half its height at 300 K. As it came, that energy is 34 meV, for a Huang–Rhys factor of 1.2, which is only for information. The two states' parabolas cross 6.6 eV up, which is the classical barrier to capture without light. Any error in HSE06's gap passes into these energies. With so little relaxation the barrier can't be told from noise either. In our tests of an earlier version of this method in GaN, emission peaks were 0.15 to 0.9 eV too low, or 4 to 26% of its gap.", "Each layer's mean position in its plane was held, since in a supercell one defect can make whole layers slide, as it couldn't in a large crystal. The spin isn't settled, since in the first supercell, with two unpaired electrons the charge of −1 lies only about 0.14 eV higher than with none. That near the conduction-band bottom, and at so high a charge, (−2/−3) may not lie in the gap at all, given the error of the correction for the cell's size.", "The size correction reaches 2.0 eV in the first supercell, so the energy at a charge of −3 is less sure. The level (−2/−3) lies inside r²SCAN's own conduction band, and would leave the gap if it moved with that edge to HSE06's.", "The chemical potentials rest on energies at 0 K in r²SCAN+rVV10, by our DFT code, of the elements, the host and any competing phases, each relaxed within its symmetry and searched for lower magnetic states in small cells. Those phases were picked from lists of known and predicted crystals by earlier calculations and learned potentials' estimates, so one may have been missed. Unmeasured cells that seem to be only the host with a little of the guest weren't counted.", "The formation energy depends only on the difference between the two chemical potentials, and other pairs may give the same."], "on HSE06": ["Our DFT code then relaxed the perfect cell and six of the defect's structures in HSE06, on the same lattice but without dispersion forces. The perfect cell's atoms moved by up to 0.02 Å, which gained 0.12 eV, and the defect's structures were given the same moves beforehand. The valence-band top and the gap of 1.30 eV are HSE06's by our DFT code for the crystal's own cell, whose atoms were relaxed likewise, but on a k-mesh and with its symmetry kept. That narrowed the gap by 0.13 eV.", "At each structure's end our DFT code searched for a lower electronic state, with the net spin free. The atoms were held in that search, so it can miss a state that is lower only once they have moved. At a charge of +1 the state that counts is that search's, with opposed moments and no net spin, and lies 0.15 eV below the state with no net spin from which the search began, which is part of its gain on relaxing.", "With r²SCAN+rVV10, VASP also relaxed the states that are stable or nearly so in a larger supercell, of 96 atoms whose images lie 12.7 Å apart, and corrected them likewise. That changed their energies by +0.11 eV at 0, +0.11 eV at −1, +0.14 eV at −2 and +0.16 eV at −3. In that cell they and the perfect crystal were last relaxed with four k-points in place of one, which by itself changed their energies by up to 0.12 eV. One more state was run in that cell, but at a charge of +1, a filled level lies too near an empty one there to be sure that it holds its electrons, so its energy is less sure. HSE06 wasn't run in that cell, and its energies at those charges are given the same changes. Any other charge takes the change of the nearest one that was repeated.", "As the Fermi level rises through the gap, the defect's charge goes from 0 to −1, then −2, then −3. (0/−1) lies 0.16 eV above the valence-band top and 1.13 eV below the conduction-band bottom. (−1/−2) lies 0.73 eV above the valence-band top and 0.57 eV below the conduction-band bottom. (−2/−3) lies 1.22 eV above the valence-band top and 0.08 eV below the conduction-band bottom. No positive state was found to be stable in the gap (though the crossing (+1/0) lies only 0.32 eV inside the valence band).", "Counting from the valence-band top, the study from r²SCAN+rVV10's energies, in HSE06's gap of 1.43 eV on r²SCAN's structure, has (0/−1) at 0.34 eV; (−1/−2) at 0.92 eV; (−2/−3) at 1.38 eV.", "At a charge of −1, it has 4 S at 1.90 to 1.94 Å, where Mo had 6 S at 2.39 Å (of which 2 S are now 3.22 Å away), and lies 0.9 Å off the site, and one S atom has moved 1.1 Å towards the defect's site. At a charge of 0, with one unpaired electron and 60% of the atoms' spin on three Mo, it has 4 S at 1.90 to 1.94 Å, where Mo had 6 S at 2.39 Å (of which 2 S are now 3.25 Å away), and lies 1.0 Å off the site, and one S atom has moved 1.1 Å towards the defect's site. At a charge of −2, with one unpaired electron and 67% of the atoms' spin on four Mo and one S, it has 4 S at 1.89 to 1.94 Å, where Mo had 6 S at 2.39 Å (of which 2 S are now 3.21 Å away), and lies 0.9 Å off the site, and one S atom has moved 0.9 Å towards the defect's site. At a charge of −3, it has 4 S at 1.89 to 1.94 Å, where Mo had 6 S at 2.39 Å (of which 2 S are now 3.20 Å away), and lies 0.8 Å off the site, and one S atom has moved 0.9 Å towards the defect's site.", "At a charge of +1 it can rearrange, but the best such structure that was found misses being stable by 0.32 eV where it comes nearest: it has 4 S at 1.91 to 1.95 Å, where Mo had 6 S at 2.39 Å (of which 2 S are now 3.26 Å away), and lies 1.0 Å off the site, and one S atom has moved 1.1 Å towards the defect's site.", "The defect's own relaxation in HSE06 gained 0.17 eV at +1, 0.01 eV at 0, 0.01 eV at −1, 0.01 eV at −2 and 0.01 eV at −3.", "At a charge of 0 the defect can capture an electron from the conduction-band bottom, which frees 1.13 eV. The atoms then move, by 1.2 amu^½ Å in mass-weighted distance, and give 0.09 eV to phonons, so the emission peaks at 1.04 eV. By the forces that set off that motion, the phonons' mean energy is 29 meV, and so the Huang–Rhys factor is 3.0. That makes the band 0.12 eV wide at half its height in the cold, and 0.17 eV at 300 K. The two states' parabolas cross 3.1 eV up, which is the classical barrier to capture without light. Any error in HSE06's gap passes into these energies. Stiff modes rule the phonons' mean energy, so the Huang–Rhys factor is a lower bound. This hybrid's light, as it's calculated here, wasn't checked against measurement.", "Each layer's mean position in its plane was held, since in a supercell one defect can make whole layers slide, as it couldn't in a large crystal. That near the conduction-band bottom, and at so high a charge, (−2/−3) may not lie in the gap at all, given the error of the correction for the cell's size."], "on DD-RSH-CAM": ["Our DFT code then relaxed the perfect cell and six of the defect's structures in DD-RSH-CAM, on the same lattice but without dispersion forces. The perfect cell's atoms moved by up to 0.02 Å, which gained 0.13 eV, and the defect's structures were given the same moves beforehand. The valence-band top and the gap of 1.32 eV are DD-RSH-CAM's by our DFT code for the crystal's own cell, whose atoms were relaxed likewise, but on a k-mesh and with its symmetry kept. That narrowed the gap by 0.13 eV. DD-RSH-CAM's share of exact exchange falls from 100% at short range to 8% at long range, which is the inverse of the crystal's electronic permittivity, and is half way between at 0.3 Å. Where a band edge is made of d levels whose shell isn't full, DD-RSH-CAM's gap can be far too wide: by 1 to 3 eV in the monoxides from MnO to NiO (Liu et al., 2020, J. Phys.: Condens. Matter 32, 015502). In our tests it is 0.7 eV too wide in TiO₂, whose shell is empty, and in LiCoO₂, whose cobalt has no moment, it is 6.5 eV where HSE06 gives 4.2.", "At each structure's end our DFT code searched for a lower electronic state, with the net spin free. The atoms were held in that search, so it can miss a state that is lower only once they have moved. At a charge of +1 the state that counts is that search's, with opposed moments and no net spin, and lies 0.11 eV below the state with no net spin from which the search began, which is part of its gain on relaxing.", "With r²SCAN+rVV10, VASP also relaxed the states that are stable or nearly so in a larger supercell, of 96 atoms whose images lie 12.7 Å apart, and corrected them likewise. That changed their energies by +0.11 eV at 0, +0.11 eV at −1, +0.14 eV at −2 and +0.16 eV at −3. In that cell they and the perfect crystal were last relaxed with four k-points in place of one, which by itself changed their energies by up to 0.12 eV. One more state was run in that cell, but at a charge of +1, a filled level lies too near an empty one there to be sure that it holds its electrons, so its energy is less sure. DD-RSH-CAM wasn't run in that cell, and its energies at those charges are given the same changes. Any other charge takes the change of the nearest one that was repeated.", "As the Fermi level rises through the gap, the defect's charge goes from 0 to −1, then −2, then −3. (0/−1) lies 0.22 eV above the valence-band top and 1.11 eV below the conduction-band bottom. (−1/−2) lies 0.74 eV above the valence-band top and 0.59 eV below the conduction-band bottom. (−2/−3) lies 1.23 eV above the valence-band top and 0.09 eV below the conduction-band bottom. No positive state was found to be stable in the gap (though the crossing (+1/0) lies only 0.32 eV inside the valence band).", "Counting from the valence-band top, the study from r²SCAN+rVV10's energies, in HSE06's gap of 1.4 eV, has (0/−1) at 0.34 eV; (−1/−2) at 0.92 eV; (−2/−3) at 1.38 eV. That puts (0/−1) 1.09 eV, (−1/−2) 0.51 eV and (−2/−3) 0.04 eV below HSE06's conduction-band bottom.", "At a charge of −1, it has 4 S at 1.90 to 1.94 Å, where Mo had 6 S at 2.39 Å (of which 2 S are now 3.22 Å away), and lies 0.9 Å off the site, and one S atom has moved 1.1 Å towards the defect's site. At a charge of 0, with one unpaired electron and 62% of the atoms' spin on three Mo, it has 4 S at 1.90 to 1.94 Å, where Mo had 6 S at 2.39 Å (of which 2 S are now 3.25 Å away), and lies 1.0 Å off the site, and one S atom has moved 1.1 Å towards the defect's site. At a charge of −2, with one unpaired electron and 73% of the atoms' spin on five Mo and one S, it has 4 S at 1.89 to 1.94 Å, where Mo had 6 S at 2.39 Å (of which 2 S are now 3.22 Å away), and lies 0.9 Å off the site, and one S atom has moved 1.0 Å towards the defect's site. At a charge of −3, it has 4 S at 1.89 to 1.94 Å, where Mo had 6 S at 2.39 Å (of which 2 S are now 3.20 Å away), and lies 0.8 Å off the site, and one S atom has moved 0.9 Å towards the defect's site.", "At a charge of +1 it can rearrange, but the best such structure that was found misses being stable by 0.32 eV where it comes nearest: it has 4 S at 1.90 to 1.94 Å, where Mo had 6 S at 2.39 Å (of which 2 S are now 3.27 Å away), and lies 1.0 Å off the site, and one S atom has moved 1.1 Å towards the defect's site.", "The defect's own relaxation in DD-RSH-CAM gained 0.12 eV at +1, 0.01 eV at 0, 0.01 eV at −1, 0.00 eV at −2 and 0.01 eV at −3.", "At a charge of 0 the defect can capture an electron from the conduction-band bottom, which frees 1.11 eV. The atoms then move, by 1.2 amu^½ Å in mass-weighted distance, and give 0.08 eV to phonons, so the emission peaks at 1.03 eV. They relax too little within the cell for the phonons' energy to be told from noise, but by a classical estimate the band is 0.15 eV wide at half its height at 300 K. As it came, that energy is 30 meV, for a Huang–Rhys factor of 2.7, which is only for information. The two states' parabolas cross 3.3 eV up, which is the classical barrier to capture without light. Any error in DD-RSH-CAM's gap passes into these energies. With so little relaxation the barrier can't be told from noise either. This hybrid's light, as it's calculated here, wasn't checked against measurement.", "Each layer's mean position in its plane was held, since in a supercell one defect can make whole layers slide, as it couldn't in a large crystal. That near the conduction-band bottom, and at so high a charge, (−2/−3) may not lie in the gap at all, given the error of the correction for the cell's size."]}, "run_times": ["HSE06 single point, with a search for lower states, in our DFT code, 2 runs (48 atoms): 81 to 139 s each on 8 vCPUs (AMD EPYC, Intel Xeon).", "HSE06 relaxation, with a search for lower states, in our DFT code, 7 runs (48 atoms): 68 to 1,461 s each on 8 vCPUs (AMD EPYC, Intel Xeon).", "HSE06 band edges of the host in our DFT code (3 atoms): 7 s on 16 vCPUs (AMD EPYC).", "HSE06 relaxation of the host's own cell in our DFT code (3 atoms): 12 s on 8 vCPUs (AMD EPYC).", "HSE06 band edges of the host in our DFT code (3 atoms): 26 s on 8 vCPUs (Intel Xeon).", "DD-RSH-CAM single point, with a search for lower states, in our DFT code, 2 runs (48 atoms): 95 to 165 s each on 8 vCPUs (AMD EPYC, Intel Xeon).", "DD-RSH-CAM relaxation, with a search for lower states, in our DFT code, 7 runs (48 atoms): 103 to 1,126 s each on 8 vCPUs (AMD EPYC, Intel Xeon).", "DD-RSH-CAM band edges of the host in our DFT code (3 atoms): 7 s on 16 vCPUs (AMD EPYC).", "DD-RSH-CAM relaxation of the host's own cell in our DFT code (3 atoms): 15 s on 8 vCPUs (Intel Xeon).", "DD-RSH-CAM band edges of the host in our DFT code (3 atoms): 17 s on 8 vCPUs (Intel Xeon).", "HSE06 single point of a reference in our DFT code, 2 runs (1 to 12 atoms): 11 to 18 s each on 8 vCPUs (AMD EPYC).", "r²SCAN+rVV10 single point, with a search for lower states, in our DFT code, 5 runs (48 atoms): 67 to 199 s each on 8 vCPUs (AMD EPYC, Intel Xeon).", "r²SCAN+rVV10 single point of a reference in our DFT code, 2 runs (1 to 12 atoms): 3 to 4 s each on 8 vCPUs (AMD EPYC).", "G₀W₀ of the host in our DFT code (3 atoms): 116 s on 16 vCPUs (Intel Xeon).", "G₀W₀ of a doped supercell in our DFT code, 2 runs (48 atoms): 67 to 71 s each on 16 vCPUs (Intel Xeon)."]}